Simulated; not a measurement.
{"material": "amorphous Si₆₁N₃₉ at 2.563 g/cm³", "family": "covalent amorphous films", "design": {"base": "Si", "second": "N", "second_percent": 39, "third": null, "third_percent": 0, "fourth": null, "fourth_percent": 0, "packing": 94}, "nominal_atomic_percent": {"N": 39.0, "Si": 61.0}, "method": "One cell of this glass, which learned potentials quenched from the melt and DFT then relaxed. One cell's values scatter about the glass's. Springs hindered gas molecules from forming while it was hot, and where there is Si they also hinder any O from bonding to C or H. The density is an input. So fast a quench leaves far more dangling bonds than a real film has, and the composition may really crystallise or unmix. VASP then calculated the cells in r²SCAN+rVV10 at one k-point, without spin. A cell counts as relaxed if no force is over 0.15 eV/Å. A learned potential proposes how the ions follow a strain or a field, and directions in which it slides are pinned. That can leave one cell's modulus a fifth too high. The moduli are Voigt's averages, an upper bound. Neighbours are counted within 0.4 Å of the sum of their covalent radii but not across four-membered rings, and their means are over the atoms other than hydrogen. The mean bond length averages each kind of bond's median, and leaves out bonds to hydrogen. The formation energy is from the elements' crystals and molecules, whose runs had their own cutoff and k-meshes, with no correction. The electrons' responses are plain r²SCAN's. The spectrum is of independent electrons on a finer mesh, with the empty bands raised by HSE06's shift. The index is at 633 nm, from ε∞ in a finite field, with that spectrum's dispersion. A defect's absorption can pull a cell's index below √ε∞.", "check_against_measurements": {"summary": "Against measurements on deposited films, at their measured densities, this method's mean error, and its root-mean-square error in a change, were: Young's modulus 15% high and 31% (9 cases, and 4 with no value); index 31% high and 76% (10 cases, and 7 with no value); dielectric constant κ 4% low and 23% (13 cases, and 1 with no value). Over amorphous materials of all sorts, they were 1% high and 2% for 50 bond lengths, and 1% high and 13% for 53 coordination numbers. The index did no better than predicting no change. No formation energy or thermal conductivity was compared.", "properties": {"Young's modulus": {"bar": "missed, with an error in a change of 31%, against a bar of 22% and 143% for predicting no change", "least_change_taken_as_resolved": "37%"}, "dielectric constant κ": {"bar": "missed, with an error in a change of 23%, against a bar of 15% and 40% for predicting no change", "least_change_taken_as_resolved": "27%"}, "mean bond length": {"bar": "missed, with an error in a change of 2.7% among films, against a bar of 2% and 22% for predicting no change", "least_change_taken_as_resolved": "4%"}, "mean coordination number": {"bar": "missed, with an error in a change of 13% (15% among films), against a bar of 10% and 69% for predicting no change", "least_change_taken_as_resolved": "17%"}}, "failed": {"refractive index": "an error in a change of 76%, against a bar of 3.5% and 18% for predicting no change"}}, "atoms_in_the_cell": {"N": 38, "Si": 60}, "density_g_per_cm3": 2.563, "youngs_modulus_gpa": 167.767, "mean_coordination": 3.571, "mean_bond_length_angstrom": 1.966, "formation_energy_ev_per_atom": -0.573, "pressure_gpa": -0.322, "static_dielectric_constant": 12.954, "refractive_index": 3.018, "bulk_modulus_gpa": 107.524, "shear_modulus_gpa": 67.651, "electronic_dielectric_constant": 9.534, "hse06_gap_between_levels_at_gamma_ev": 0.967, "failures": [], "structure_from_the_learned_potential": {"cubic_cell_side_angstrom": 11.284, "positions_angstrom": {"N": [[10.594, 6.503, 8.146], [10.317, 8.001, 3.53], [0.948, 0.336, 2.358], [1.618, 6.226, 9.915], [9.873, 5.666, 2.163], [9.81, 0.653, 11.042], [2.058, 0.723, 4.907], [0.532, 10.925, 7.227], [3.445, 7.654, 2.528], [11.036, 1.906, 5.824], [5.583, 0.18, 0.739], [9.836, 8.141, 0.509], [7.938, 0.97, 1.717], [9.46, 3.096, 0.938], [8.187, 6.931, 6.622], [0.958, 10.521, 11.079], [7.411, 1.979, 10.525], [9.96, 1.642, 3.367], [10.176, 9.751, 9.258], [0.777, 4.356, 0.798], [1.855, 6.097, 7.012], [10.553, 8.569, 6.4], [1.544, 8.097, 4.718], [3.328, 0.843, 10.759], [7.556, 3.297, 2.992], [3.519, 1.311, 2.513], [9.588, 5.556, 10.938], [3.158, 10.172, 1.316], [7.494, 6.912, 1.423], [5.391, 8.691, 0.666], [1.143, 2.969, 3.382], [11.014, 10.56, 4.592], [1.102, 5.971, 3.071], [9.86, 10.339, 2.071], [10.402, 5.958, 5.225], [7.906, 9.989, 0.005], [1.292, 8.484, 8.276], [0.963, 8.744, 1.991]], "Si": [[7.455, 2.088, 7.005], [2.27, 10.978, 10.037], [10.688, 0.102, 3.115], [6.804, 7.184, 5.494], [10.505, 8.762, 1.962], [4.212, 1.862, 9.596], [4.624, 6.359, 2.549], [9.021, 8.923, 10.351], [9.847, 2.714, 6.903], [10.712, 6.312, 3.546], [4.604, 1.82, 3.872], [11.202, 8.86, 4.825], [2.714, 2.261, 7.722], [6.467, 4.164, 7.592], [1.015, 6.777, 8.369], [1.434, 4.509, 10.451], [4.76, 7.312, 8.612], [2.602, 7.059, 5.708], [6.326, 7.28, 0.196], [0.955, 0.837, 8.466], [9.2, 2.237, 10.707], [1.557, 4.389, 2.391], [3.922, 0.389, 1.059], [6.92, 6.604, 3.09], [6.625, 1.348, 9.07], [4.71, 8.126, 6.381], [10.941, 11.103, 10.116], [10.929, 2.76, 4.292], [4.626, 5.742, 0.251], [3.022, 7.214, 10.486], [0.515, 0.359, 5.688], [9.917, 6.982, 6.57], [3.676, 5.026, 4.927], [5.896, 5.01, 5.533], [9.621, 4.399, 5.251], [2.767, 4.567, 6.996], [8.849, 11.075, 0.912], [6.155, 10.051, 11.18], [7.681, 6.077, 8.099], [7.629, 4.618, 4.07], [2.856, 9.127, 8.738], [7.05, 7.938, 9.345], [4.337, 10.27, 7.209], [10.614, 3.314, 9.081], [9.107, 6.648, 0.912], [3.513, 0.984, 5.867], [10.334, 4.552, 0.884], [3.722, 8.582, 1.072], [6.124, 10.255, 8.839], [3.888, 4.194, 2.767], [1.456, 10.278, 1.41], [1.956, 1.371, 3.257], [11.176, 9.41, 7.805], [4.481, 4.948, 8.506], [1.807, 7.596, 3.048], [5.954, 2.951, 2.432], [6.633, 1.52, 0.737], [8.792, 2.308, 2.325], [9.64, 5.432, 9.193], [3.756, 3.941, 10.464]]}}, "structure_relaxed_by_dft": {"cubic_cell_side_angstrom": 11.284, "positions_angstrom": {"N": [[10.594, 6.487, 8.133], [10.323, 8.006, 3.528], [0.955, 0.343, 2.381], [1.591, 6.219, 9.902], [9.876, 5.671, 2.151], [9.822, 0.648, 11.04], [2.031, 0.743, 4.924], [0.494, 10.929, 7.23], [3.436, 7.639, 2.5], [11.019, 1.923, 5.837], [5.598, 0.179, 0.754], [9.839, 8.14, 0.512], [7.955, 0.972, 1.721], [9.469, 3.094, 0.925], [8.187, 6.882, 6.614], [0.982, 10.532, 11.113], [7.424, 1.959, 10.527], [9.976, 1.655, 3.362], [10.204, 9.759, 9.27], [0.774, 4.37, 0.792], [1.848, 6.1, 6.989], [10.543, 8.562, 6.397], [1.543, 8.106, 4.718], [3.338, 0.841, 10.771], [7.574, 3.324, 2.965], [3.532, 1.355, 2.553], [9.577, 5.562, 10.929], [3.179, 10.19, 1.361], [7.486, 6.917, 1.425], [5.402, 8.684, 0.689], [1.144, 2.993, 3.391], [11.001, 10.57, 4.596], [1.103, 5.975, 3.064], [9.873, 10.341, 2.062], [10.401, 5.954, 5.214], [7.912, 9.992, 11.278], [1.285, 8.49, 8.264], [0.971, 8.751, 2.004]], "Si": [[7.451, 2.091, 7.023], [2.319, 10.915, 10.071], [10.685, 0.106, 3.114], [6.788, 7.202, 5.518], [10.512, 8.762, 1.961], [4.235, 1.851, 9.605], [4.628, 6.371, 2.556], [9.027, 8.909, 10.335], [9.832, 2.728, 6.926], [10.709, 6.315, 3.535], [4.56, 1.953, 3.923], [11.197, 8.865, 4.826], [2.72, 2.242, 7.752], [6.478, 4.174, 7.547], [1.008, 6.783, 8.348], [1.412, 4.501, 10.437], [4.728, 7.284, 8.701], [2.611, 7.07, 5.703], [6.31, 7.257, 0.176], [1.015, 0.785, 8.477], [9.204, 2.229, 10.704], [1.561, 4.4, 2.372], [3.941, 0.411, 1.085], [6.929, 6.656, 3.09], [6.625, 1.32, 9.073], [4.694, 8.101, 6.441], [10.969, 11.101, 10.139], [10.922, 2.782, 4.302], [4.585, 5.717, 0.24], [3.002, 7.172, 10.495], [0.49, 0.369, 5.702], [9.911, 6.973, 6.567], [3.667, 4.984, 4.904], [5.879, 5.028, 5.5], [9.579, 4.423, 5.256], [2.698, 4.525, 6.966], [8.853, 11.072, 0.907], [6.158, 10.045, 11.174], [7.684, 6.042, 8.117], [7.609, 4.658, 4.042], [2.848, 9.14, 8.714], [7.077, 7.909, 9.345], [4.349, 10.252, 7.212], [10.644, 3.299, 9.098], [9.099, 6.65, 0.902], [3.49, 0.956, 5.887], [10.326, 4.555, 0.869], [3.722, 8.596, 1.05], [6.151, 10.242, 8.849], [3.913, 4.209, 2.667], [1.471, 10.287, 1.438], [1.948, 1.39, 3.274], [11.158, 9.408, 7.806], [4.465, 4.93, 8.421], [1.804, 7.598, 3.05], [5.974, 2.949, 2.45], [6.648, 1.523, 0.748], [8.809, 2.311, 2.316], [9.639, 5.413, 9.188], [3.747, 3.943, 10.397]]}}, "run_times": ["melt and quenches on learned NEPs in LAMMPS, and an anneal on PET-MAD-S 1.6, 6 runs (98 to 102 atoms): 2,310 to 4,215 s each on 4 vCPUs (AMD EPYC, Intel Xeon).", "r²SCAN+rVV10 relaxation in VASP, 6 runs (98 to 102 atoms): 343 to 800 s each on 16 vCPUs (AMD EPYC, Intel Xeon).", "r²SCAN response to a field in VASP, 3 runs (98 to 102 atoms): 1,885 to 2,125 s each on 16 vCPUs (AMD EPYC).", "r²SCAN+rVV10 force constants in VASP, 3 runs (98 to 102 atoms): 558 to 956 s each on 16 vCPUs (AMD EPYC).", "r²SCAN+rVV10 elastic constants in VASP, 6 runs (98 to 102 atoms): 581 to 1,146 s each on 16 vCPUs (AMD EPYC, Intel Xeon).", "HSE06 levels in VASP, 4 runs (98 to 102 atoms): 112 to 931 s each on 16 vCPUs (AMD EPYC, Intel Xeon).", "r²SCAN optical spectrum in VASP, 4 runs (98 to 102 atoms): 458 to 707 s each on 16 vCPUs (AMD EPYC, Intel Xeon).", "r²SCAN response to a field in VASP (again, by damped steps, as the Born charges had missed their sum rule) (98 atoms): 3,893 s on 16 vCPUs (AMD EPYC).", "r²SCAN response to a field in VASP, with no result: 92 s on 16 vCPUs (AMD EPYC)."]}